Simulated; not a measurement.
{"formula": "Mg8PtCu2", "space_group": "C2/m", "property": "electric field gradients and quadrupole couplings", "method": {"name": "r²SCAN", "program": "dft", "known_error": "These runs use's own PAW data, which differ from the ground state's."}, "notes": ["The gradients are for atoms at rest. Vzz is the tensor's principal value of largest size. A coupling is the size of eQVzz/h, for the isotope's tabulated quadrupole moment Q (Stone, IAEA, INDC(NDS)-0833, 2021). A site's number counts its element's sites in the structure's order.", "Spin–orbit coupling is left out, which can move the gradients at and beside Pt. In our tests it moved some heavy elements' by next to nothing, and Bi's in Bi₂Se₃ by over half.", "We haven't compared a gradient at Pt with measurement, so the known error doesn't cover it."], "caution": "Some of these results are doubtful; see the notes after them.", "structure": {"cell": {"a": 15.045, "b": 4.504, "c": 6.478, "beta": 112.61}, "sites": [["Mg", "4i", 0.1028, 0, 0.4431], ["Mg", "4i", 0.1673, 0, 0.9382], ["Mg", "4i", 0.3134, 0, 0.7318], ["Mg", "4i", 0.4757, 0, 0.2211], ["Pt", "2a", 0, 0, 0], ["Cu", "4i", 0.3187, 0, 0.3238]], "relaxed_in": "r²SCAN", "starting_structure": "a calculated one from the Alexandria database"}, "values": {"sites": {"Mg1": {"Vzz_1e21_V_per_m2": 2.26, "asymmetry": 0.5, "isotope": "25Mg", "quadrupole_coupling_size_MHz": 10.9, "highest_NQR_line_MHz": 3.12}, "Mg2": {"Vzz_1e21_V_per_m2": -0.81, "asymmetry": 0.2, "isotope": "25Mg", "quadrupole_coupling_size_MHz": 3.89, "highest_NQR_line_MHz": 1.16}, "Mg3": {"Vzz_1e21_V_per_m2": -0.62, "asymmetry": 0.39, "isotope": "25Mg", "quadrupole_coupling_size_MHz": 2.96, "highest_NQR_line_MHz": 0.864}, "Mg4": {"Vzz_1e21_V_per_m2": 1.06, "asymmetry": 0.8, "isotope": "25Mg", "quadrupole_coupling_size_MHz": 5.1, "highest_NQR_line_MHz": 1.4}, "Pt": {"Vzz_1e21_V_per_m2": -5.32, "asymmetry": 0.03, "Vzz_axis": "at 38° to its shortest bond (to Mg)"}, "Cu": {"Vzz_1e21_V_per_m2": 1.35, "asymmetry": 0.74, "isotope": "63Cu", "quadrupole_coupling_size_MHz": 7.19, "highest_NQR_line_MHz": 3.91}}}, "ground_state": {"method": "r²SCAN", "program": "dft", "energy_above_hull_meV_per_atom": 60, "magnetic_order": "none"}, "notes_on_the_results": {"notes": ["At Pt, a coarser mesh of k-points changes the gradient by 21%.", "By Löwdin's projections in the DFT code, Pt's d orbitals hold 9.53 electrons, and dxy + dx²−y² − (dxz + dyz)/2 − dz² is 0.00, with z along the axis of Vzz. These counts move charge from anions to cations, so they compare only between sites with like neighbours, and to about 0.03 electron. A positive imbalance makes Vzz more positive, but uneven p orbitals, which aren't counted, often outweigh it.", "The gradient at Pt is what is left of large parts that cancel.", "At Mg1, Mg2, Mg3, Mg4 and Cu, a coarser mesh of k-points may change the gradient by up to a quarter, or by 0.04 × 10²¹ V/m² where it is small.", "Where the asymmetry is near 1, Vzz's sign and axis say little."]}, "run_times": {"this_property": ["r²SCAN single point with electric field gradients (11 atoms, 960 k-points): 2.2 min on 4 vCPUs (Intel Xeon).", "r²SCAN single point with electric field gradients on a coarser k-mesh as a check (11 atoms, 480 k-points): 76 s on 4 vCPUs (Intel Xeon).", "r²SCAN single point (11 atoms, 480 k-points): 18 s on 16 vCPUs (AMD EPYC).", "Together these used 19 vCPU-minutes."]}}